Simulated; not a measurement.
{"step": "CH3N(CH3)CH2CHN(C)CH3* → CH3N(CH2)CH2CHN(C)CH3* + H*", "face": "CoAl(110)", "about": "Part of a network of reactions for the thermal atomic layer deposition of CoAl on itself. The slab was cut from the crystal at rev-vdW-DF2's lattice (a = 2.839 Å), and is 6.2 Å thick, with its lowest 50% of atoms held and Al and Co outermost. It's the face that NiAl and RhAl have lowest in rev-vdW-DF2, and its surface energy is 5% above that of CoAl's own lowest, (210), at the middle of the film's range of chemical potentials. In rev-vdW-DF2's tests of this slab with Cl, CO and an adatom, a finer k-mesh than the energies' moved an energy of adsorption by up to 0.02 eV (0.8%), a wider cell (where the site was the same) by 0.006 eV (0.3%), and more held layers by 0.04 eV (1.9%), where the percentages are of those energies' mean size. The clean slab has no moment in rev-vdW-DF2, but r²SCAN+rVV10 has a magnetic state that is 41 meV an atom lower, which isn't used.", "method": "Plane-wave PAW DFT in our DFT code. rev-vdW-DF2 made the structures and vibrations, from starts that learned potentials proposed, and r²SCAN+rVV10, optB88-vdW and RPBE are single points on those structures. optB88-vdW is close kin to rev-vdW-DF2, so their agreement shows little, and RPBE has no dispersion, so it binds large fragments too weakly. A star marks what is adsorbed. Each fragment is alone in its cell on a clean face, where a film that grows is crowded and rough. Energies are electronic, with no zero-point energy unless they say so. The slab is Al32Co32, with its lowest 32 atoms held, in a cell of 0.91 nm² by 25 Å, with a dipole correction. Its k-mesh is 2×2 shifted for structures and 3×3 shifted for energies, which are extrapolated from a Gaussian smearing of 0.2 eV. Each energy had a search for lower electronic states. rev-vdW-DF2's also tested for a magnet, and the other methods have spin only where it found one. Wavenumbers are with the slab held still, so by the reduced mass the stretch of a bond to one of its atoms is too low, by up to about half where that atom is much the lighter. Reactants and products are each at their lowest found, and apart, from runs that aren't among those timed here. Atoms count as bonded within 1.22 times the sum of their covalent radii plus 0.1 Å, and hollows of different stacking aren't told apart.", "search": "The learned potential PET-MAD began 18 scans and 40 guesses with the bonds half made, and refined the lowest, which it also tried at 24 other places. Another learned potential climbed from 32 copies of the lowest tops. DFT tried 4 of the lowest paths, and a lower one may exist. Moves between sites and conformers are taken to be faster than the step. One calculator jumped between all these structures, which is the likely cause of any warning on its trajectory's energy.", "known_errors": ["Against 15 barriers of small molecules on Ru, Rh, Ir and NiAl, derived from measurements (three are those of functionals that match molecular beams, one of them RPBE), the mean absolute error was 0.41 eV (46% of the mean size) in rev-vdW-DF2, 0.50 (55%) in r²SCAN+rVV10, 0.35 (39%) in optB88-vdW and 0.16 (18%) in RPBE. On average rev-vdW-DF2 put the 7 from the gas 0.56 eV (77%) too low, the 5 splittings on the surface 0.29 eV (31%) too low and the 3 recombinations 0.28 eV (22%) too high. In rev-vdW-DF2, 29 differences between them of over 0.2 eV (0.87 on average) were 58% off, and 86% had the right sign. So rev-vdW-DF2 missed our pass mark (0.2 eV and 25%, with differences under 50% off and 85% right in sign). RPBE met it. Trends between faces are barely tested. No measured case had a halogen, a precursor or a large ligand, or was on Mo or a silicide.", "A random 162 steps were searched again on PET-MAD alone, about three times as hard and from another seed. In rev-vdW-DF2 its top was over 0.1 eV lower (about 14% of a typical barrier) in 24, and that much higher in 11. Only 10 of the lower ones were converged saddles that lead to the products, and those were at most 0.5 eV lower.", "As a test of the program alone, VASP made r²SCAN+rVV10 single points on the same structures for 1099 steps of smaller fragments without spin. Its barriers differed from our DFT code's by a mean 0.004 eV (0.6% of their mean size), and by at most 0.03."], "outcome": "The top is a saddle that was converged on DFT's forces, with a negative curvature along its mode. DFT relaxations from its two sides gave the structures before and after it. Those could stop at 0.05 eV/Å, so either may be a shelf and no true minimum.", "top_above_the_reactants_eV": {"rev-vdW-DF2": 0.67, "r²SCAN+rVV10": 0.53, "optB88-vdW": 0.79, "RPBE": 0.87, "range": "0.34 eV, 48% of their mean size (0.26 eV without RPBE)"}, "reaction_energy_eV": {"rev-vdW-DF2": -0.36, "r²SCAN+rVV10": -0.53, "optB88-vdW": -0.25, "RPBE": -0.14, "range": "0.39 eV, 122% of their mean size (0.28 eV without RPBE)", "signs": "agree"}, "rates": {"about": "By transition-state theory, at kT/h over the highest in free energy of the top and the two sides, with no tunnelling, diffusion or count of equivalent paths. Where two fragments meet, a constant is per site, and is to be multiplied by both coverages. The adsorbate's atoms vibrate harmonically on a rigid slab, with imaginary modes and those under 50 cm⁻¹ raised to that, which understates the entropy of what is loosely bound.", "°C": [200, 300, 400], "forward": {"rev-vdW-DF2_zero_point_change_to_the_top_eV": -0.15, "rev-vdW-DF2_prefactor_over_the_top_at_300_°C_per_s": "4.4e+12", "log10_rate_constant_per_s": {"rev-vdW-DF2": [7.1, 8.1, 8.8], "r²SCAN+rVV10": [8.5, 9.3, 9.9], "optB88-vdW": [5.8, 7.0, 7.9], "RPBE": [5.0, 6.4, 7.4], "range": [3.5, 2.9, 2.5], "range_without_RPBE": [2.7, 2.3, 2.0]}}, "backward": {"rev-vdW-DF2_zero_point_change_to_the_top_eV": 0.01, "rev-vdW-DF2_prefactor_over_the_top_at_300_°C_per_s": "7.2e+12", "log10_rate_constant_per_s": {"rev-vdW-DF2": [1.7, 3.7, 5.1], "r²SCAN+rVV10": [1.4, 3.4, 4.8], "optB88-vdW": [1.6, 3.6, 5.0], "RPBE": [1.9, 3.9, 5.2], "range": [0.5, 0.5, 0.4], "range_without_RPBE": [0.3, 0.3, 0.3]}}}, "in_rev-vdW-DF2": {"apart": {"CH3N(CH3)CH2CHN(C)CH3*": "C to 2 Al and 2 Co; C to 1 Co; N to 1 Al", "CH3N(CH2)CH2CHN(C)CH3*": "C to 1 Al and 2 Co; C to 1 Co (×2); N to 1 Al", "H*": "H to 2 Co"}, "along_the_path": {"before": {"eV_against_the_top_on_the_structures_mesh": -0.61, "parting_C17–H18_Å": 1.1, "bonded": "C to 1 Al and 2 Co; C to 1 Co; N to 1 Al"}, "top": {"eV_against_the_top_on_the_structures_mesh": 0.0, "parting_C17–H18_Å": 1.48, "bonded": "C to 1 Al and 2 Co; C to 1 Co (×2); N to 1 Al; H to 1 Co"}, "after": {"eV_against_the_top_on_the_structures_mesh": -0.4, "parting_C17–H18_Å": 2.29, "bonded": "C to 1 Al and 2 Co; C to 1 Co (×2); N to 1 Al; H to 2 Al and 1 Co"}}, "at_the_top": {"bonds_to_the_slab_Å": {"C1–Co(s)": [1.75, 1.95], "C1–Al(s)": [2.35], "C7–Co(s)": [2.08], "N12–Al(s)": [2.13], "C17–Co(s)": [2.15], "H18–Co(s)": [1.5]}, "own_bonds_Å": {"C1–N2": 1.32, "N2–C3": 1.45, "N2–C7": 1.46, "C7–C9": 1.51, "C9–N12": 1.47, "N12–C13": 1.48, "N12–C17": 1.5}, "bader_charge_e": -1.16, "bader_charges_e": {"C1": -0.15, "N2": -1.18, "C3": 0.34, "C7": 0.16, "C9": 0.31, "N12": -1.09, "C13": 0.28, "C17": 0.1}, "work_function_eV": {"clean": 5.0, "with_it": 3.24}, "d_band_centre_of_the_bonded_atoms_when_clean_eV": -0.72, "largest_move_of_a_slab_atom_Å": 0.31, "wavenumbers_cm-1": "819i 62 101 118 133 147 182 201 229 260 276 307 323 356 383 419 457 494 541 559 591 774 822 859 906 984 1011 1039 1054 1076 1089 1117 1136 1204 1214 1222 1262 1278 1338 1376 1389 1415 1423 1430 1433 1434 1438 1550 2007 2816 2851 2894 2901 2915 2937 2967 2969 2977 3006 3027", "structure_Å": "C1 0.00 0.00 1.17; N2 0.39 0.30 2.40; C3 0.14 -0.39 3.65; H4 -0.43 -1.30 3.42; H5 1.09 -0.67 4.13; H6 -0.45 0.23 4.34; C7 1.10 1.55 2.15; H8 2.15 1.45 2.46; C9 0.38 2.69 2.84; H10 0.69 2.78 3.90; H11 -0.71 2.52 2.81; N12 0.63 3.99 2.18; C13 -0.01 5.07 2.97; H14 0.44 5.13 3.98; H15 -1.09 4.85 3.05; H16 0.11 6.02 2.44; C17 2.10 4.24 2.04; H18 3.09 3.42 1.30; H19 2.31 5.31 2.13; H20 2.61 3.78 2.91; Al(s) 1.76 -0.91 -0.09; Co(s) 0.82 1.40 0.09; Co(s) -0.76 -0.82 -0.18; Al(s) 0.02 3.82 0.16; Co(s) 2.54 3.83 -0.03"}}, "run_times": ["a search for a fragment's poses with the learned potential PET-MAD (84 atoms): 523 s on 16 vCPUs (AMD EPYC).", "a search for a step's saddles with the learned potential PET-MAD (84 atoms): 1,422 s on 16 vCPUs (Intel Xeon).", "rev-vdW-DF2 search for a saddle and its ends in our DFT code, with the learned potential PET-MAD choosing the steps, 2 runs (84 atoms): 315 to 674 s each on 16 vCPUs (AMD EPYC).", "rev-vdW-DF2 relaxation of a slab in our DFT code (64 atoms): 17 s on 16 vCPUs (AMD EPYC).", "rev-vdW-DF2 single point on a slab in our DFT code, with a search for lower electronic states, 3 runs (64 to 84 atoms): 11 to 290 s each on 16 vCPUs (AMD EPYC).", "r²SCAN+rVV10 single point on a slab in our DFT code, with a search for lower electronic states, 2 runs (64 to 84 atoms): 66 to 99 s each on 16 vCPUs (AMD EPYC).", "optB88-vdW single point on a slab in our DFT code, with a search for lower electronic states, 2 runs (64 to 84 atoms): 23 to 84 s each on 16 vCPUs (AMD EPYC, Intel Xeon).", "RPBE single point on a slab in our DFT code, with a search for lower electronic states, 2 runs (64 to 84 atoms): 18 to 26 s each on 16 vCPUs (AMD EPYC).", "searches for saddles and their ends with a learned potential, and not DFT (84 atoms): 19 s on one shared H100.", "rev-vdW-DF2 force constants of an adsorbate by finite differences in our DFT code, 4 runs (84 atoms): 264 to 814 s each on 16 vCPUs (AMD EPYC, Intel Xeon)."]}